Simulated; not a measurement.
{"formula": "Bi2TeS5", "space_group": "Cmcm", "property": "relaxed structure and formation energy", "method": {"name": "r²SCAN+rVV10", "program": "dft", "known_error": "On layered crystals in our tests, it missed measured formation enthalpies by 0.08 eV per atom and volumes by 1.9% on average. Its competing phases and elements may have used any of our builds. Put on one zero, their energies agreed within 0.13 meV per atom in nine of ten, but about one magnetic run in fifty ended in another state."}, "notes": ["The values with spin–orbit coupling rest on a further run, with no atom moved. All the others leave it out. In our tests on four compounds of Pb, formation energies lay 0.12 eV per atom below measured enthalpies on average without the coupling, and 0.03 below with it.", "The hull is built from a list of measured and predicted phases of these elements, in the same method. Most of those were relaxed by a learned potential and then loosely by DFT, which in a few left the potential's cell as it was.", "Without spin–orbit coupling, which lowers free atoms of Tl, Pb, Bi and Po, the cohesive energy is too high.", "A label such as S1 counts that element's sites, in the structure's order.", "The formation energy is relative to rhombohedral Bi, trigonal Te and orthorhombic S₈.", "Our list of phases has no other structure of this formula, so none was compared.", "Its two gaps alone don't show whether spin–orbit coupling has inverted the bands.", "Without spin–orbit coupling, the gap in r²SCAN+rVV10 of a compound of Pb, Bi or Po can be far wider than the real one, as it is in PbTe and Bi₂Te₃."], "caution": "Some of these results are doubtful; see the notes after them.", "structure": {"cell": {"a": 5.502, "b": 13.951, "c": 12.69}, "sites": [["Bi", "8f", 0, 0.1678, 0.0675], ["Te", "4c", 0, 0.8341, 0.25], ["S", "4c", 0, 0.2904, 0.25], ["S", "8f", 0, 0.0522, 0.6133], ["S", "8f", 0, 0.3144, 0.5579]], "relaxed_in": "r²SCAN+rVV10", "before_relaxation": {"source": "a calculated one from the Alexandria database", "space_group": "Cmcm", "cell": {"a": 5.541, "b": 14.282, "c": 12.855}, "sites": [["Bi", "8f", 0, 0.1657, 0.0654], ["Te", "4c", 0, 0.8345, 0.25], ["S", "4c", 0, 0.2823, 0.25], ["S", "8f", 0, 0.052, 0.614], ["S", "8f", 0, 0.3086, 0.5617]]}}, "values": {"formation_energy_eV_per_atom": -0.162, "energy_above_hull_meV_per_atom": 122, "cohesive_energy_eV_per_atom": 3.03, "band_gap_eV": 0.42, "gap_is_direct": false, "least_direct_gap_eV": 0.49, "density_g_per_cm3": 4.81, "volume_Å3_per_atom": 30.44, "magnetic_order": "none", "formation_energy_with_spin_orbit_eV_per_atom": -0.079, "band_gap_with_spin_orbit_eV": 0.37, "least_direct_gap_with_spin_orbit_eV": 0.45, "dimensions_of_bonding": 2, "is_polar": false, "nearest_neighbours_Å": {"Te–S": 2.35, "Bi–S": 2.59}, "neighbours": {"Bi": "6 S at 2.59 to 3.12 Å [BiS₆ octahedron, uneven bonds, angles 66 to 116°]", "Te": "4 S (2 at 2.35 and 2 at 2.82 Å, the nearest two 95° apart)", "S1": "2 Te at 2.82 Å and 2 Bi at 2.88 Å", "S2": "1 Te at 2.35 Å and 2 Bi at 2.80 and 3.12 Å", "S3": "3 Bi (1 at 2.59 and 2 at 2.77 Å)"}, "shortest_distances_of_other_pairs_Å": {"Bi–Bi": 3.97}, "lowest_mixture_of_other_formulas": [{"formula": "Bi2S3", "space_group": "Pnma", "share_of_atoms": 0.625, "formation_energy_eV_per_atom": -0.454, "structure_is_from": "the Materials Project"}, {"formula": "S", "share_of_atoms": 0.25}, {"formula": "Te", "share_of_atoms": 0.125}], "energy_above_that_mixture_meV_per_atom": 122}, "notes_on_the_results": {"notes": ["A learned potential took the relaxation's first steps, and DFT finished it. Its relaxation looked for no distortion of lower symmetry, except any that an order of spins or orbitals brings. A separate calculation of its harmonic phonons, in the same method, gave an imaginary mode. That may mean that the crystal would distort at 0 K. These values are for the structure as given.", "With a gap as narrow as this crystal's, r²SCAN+rVV10 can put the wrong valley lowest, as it does in Ge.", "Through its 6 S, Bi shares edges with 3 Bi, and corners with 3 Bi (Bi–S–Bi 107 to 168°) and 4 Te. Through its 4 S, Te shares corners with 8 Bi and 2 Te (Te–S–Te 155°).", "The strongest bonds, judged by their lengths, form layers, and the shortest contact between those is Bi–S at 3.12 Å.", "No moments survive from a start with parallel spins.", "The band gap is indirect, from a point near k = (0.57, 0, 0) to the zone-boundary point k = (0.5, 0.5, 0). At their nearest, the two edges' k-points lie 0.24 Å⁻¹ apart. The least direct gap lies at a point near k = (0.52, 0.3, 0). Here k is in the reciprocal axes of the conventional cell."]}, "run_times": {"relaxation_and_ground_state": ["The learned potential PET-MAD, first guess at the structure, which DFT may not use (16 atoms): 15 s on 4 vCPUs (AMD EPYC).", "r²SCAN+rVV10 single point, 2 runs (16 atoms, 24 k-points): 11 s (spin-polarised) and 11 s on 4 vCPUs.", "r²SCAN+rVV10 relaxation, 2 runs (16 atoms): 35 s (48 k-points, 10 steps) and 43 s (80 k-points, 5 steps) on 4 vCPUs (Intel Xeon 6975P-C).", "r²SCAN+rVV10 single point with band energies, 4 runs (16 atoms, 48 k-points): from 15 s (bands at 10 k-points) to 37 s (bands at 73 k-points) on 4 vCPUs, summing to 95 s.", "r²SCAN+rVV10+SOC single point with band energies (16 atoms, 24 k-points, bands at 12 k-points): 64 s on 4 vCPUs (Intel Xeon Platinum 8488C).", "r²SCAN+rVV10+SOC single point with band energies (16 atoms, 24 k-points, with a search for the band edges over many further k-points): 19 s on 16 vCPUs (AMD EPYC).", "Together these used 23 vCPU-minutes."]}}